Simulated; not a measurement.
{"formula": "Ti3Ga5", "space_group": "Cmcm", "property": "relaxed structure and formation energy", "method": {"name": "r²SCAN", "program": "dft", "known_error": "On alloys and other crystals with few anions or none in our tests, it missed measured formation enthalpies by 0.05 eV per atom and volumes by 1.5% on average. Its competing phases and elements may have used any of our builds. Put on one zero, their energies agreed within 0.13 meV per atom in nine of ten, but about one magnetic run in fifty ended in another state."}, "notes": ["A learned potential took the relaxation's first steps, and DFT finished it. No distortion of lower symmetry was looked for, except any that an order of spins or orbitals brings, so the crystal may be unstable against one.", "The hull is built from a list of measured and predicted phases of these elements, in the same method. Most of those were relaxed by a learned potential and then loosely by DFT, which in a few left the potential's cell as it was.", "In our tests the cohesive energies of 22 transition metals missed by 0.4 eV per atom on average, and a compound carries its elements' errors in proportion.", "The states at the Fermi level are averaged over about 0.1 eV.", "A label such as Ti1 counts that element's sites, in the structure's order.", "The formation energy is relative to ω-Ti (lower in r²SCAN than its usual form) and α-Ga."], "values": {"formation_energy_eV_per_atom": -0.454, "energy_above_hull_meV_per_atom": 44, "cohesive_energy_eV_per_atom": 3.99, "band_gap_eV": 0.0, "states_at_fermi_level_per_eV_per_atom": 0.45, "unenhanced_sommerfeld_coefficient_mJ_per_K2_per_mol_of_atoms": 1.07, "density_g_per_cm3": 6.59, "volume_Å3_per_atom": 15.51, "magnetic_order": "none", "dimensions_of_bonding": 3, "is_polar": false, "nearest_neighbours_Å": {"Ga–Ga": 2.55, "Ti–Ga": 2.57}, "neighbours": {"Ti1": "9 Ga at 2.57 to 2.91 Å and 4 Ti at 3.39 Å", "Ti2": "10 Ga at 2.68 to 2.93 Å and 5 Ti (2 at 3.39, 2 at 3.46 and 1 at 3.49 Å)", "Ga1": "5 Ti (1 at 2.57 and 4 at 2.79 Å) and 6 Ga (2 at 2.66, 2 at 2.76 and 2 at 2.79 Å)", "Ga2": "4 Ga (2 at 2.55, 1 at 2.66 and 1 at 2.76 Å) and 6 Ti (1 at 2.60, 3 at 2.77 and 2 at 2.79 Å)", "Ga3": "4 Ga (2 at 2.55, 1 at 2.66 and 1 at 2.79 Å) and 6 Ti at 2.63 to 2.93 Å"}, "lowest_mixture_of_other_formulas": [{"formula": "Ti2Ga3", "space_group": "P4/m", "share_of_atoms": 0.625, "formation_energy_eV_per_atom": -0.507, "structure_is_from": "the Materials Project"}, {"formula": "TiGa2", "space_group": "I4_1/amd", "share_of_atoms": 0.375, "formation_energy_eV_per_atom": -0.483, "structure_is_from": "the Materials Project"}], "energy_above_that_mixture_meV_per_atom": 44}, "structure": {"cell": {"a": 8.402, "b": 6.779, "c": 8.713}, "sites": [["Ti", "4c", 0, 0.1245, 0.25], ["Ti", "8e", 0.2921, 0, 0], ["Ga", "4c", 0, 0.503, 0.25], ["Ga", "8f", 0, 0.1879, 0.5445], ["Ga", "8g", 0.2161, 0.7888, 0.25]], "relaxed_in": "r²SCAN", "before_relaxation": {"source": "a guess, made by putting other elements into another crystal's structure, and relaxing or resizing it with learned potentials", "space_group": "Cmcm", "cell": {"a": 8.355, "b": 6.771, "c": 8.815}, "sites": [["Ti", "4c", 0, 0.1308, 0.25], ["Ti", "8e", 0.2955, 0, 0], ["Ga", "4c", 0, 0.5095, 0.25], ["Ga", "8f", 0, 0.1848, 0.5446], ["Ga", "8g", 0.2166, 0.7958, 0.25]]}}, "notes_on_the_results": {"notes": ["Another structure of this formula, one built by analogy with a form of Ti₃Al₅, in space group Pmmm, lies 25 meV per atom below the crystal. That structure has a formation energy of −0.479 eV per atom and 15.5 Å³ per atom, and is listed with 8 atoms in its primitive cell. On its own mesh of k-points, that structure's gap is zero in r²SCAN.", "The relaxed crystal is itself among the listed phases, one built by analogy with a form of Zr₃Ga₅.", "No lower state came from starting with parallel or opposed spins."]}, "run_times": {"relaxation_and_ground_state": ["The learned potential PET-MAD, first guess at the structure, which DFT may not use (16 atoms): 14 s on 4 vCPUs (Intel Xeon).", "r²SCAN single point, 2 runs (16 atoms): 18 s (144 k-points, light settings) and 35 s (48 k-points, spin-polarised) on 4 vCPUs (Intel Xeon).", "r²SCAN single point, 9 runs: from 9 s (16 atoms, 144 k-points, spin-polarised, light settings) to 60 s (32 atoms, 72 k-points, spin-polarised, light settings) on 16 vCPUs (Intel Xeon), summing to 2.9 min.", "r²SCAN relaxation (16 atoms, 144 k-points, 5 steps): 11 s on 16 vCPUs (Intel Xeon).", "r²SCAN single point with band energies (16 atoms, 192 k-points, bands at 153 k-points): 16 s on 16 vCPUs (Intel Xeon).", "Together these used 58 vCPU-minutes."]}}